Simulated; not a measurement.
{"formula": "InGaIrO6", "space_group": "P-31c", "property": "relaxed structure and formation energy", "method": {"name": "r²SCAN", "program": "dft", "known_error": "On oxides and halides in our tests, it missed measured formation enthalpies by 0.07 eV per atom and volumes by 1% on average. Its competing phases and elements may have used any of our builds. Put on one zero, their energies agreed within 0.13 meV per atom in nine of ten, but about one magnetic run in fifty ended in another state."}, "notes": ["A learned potential took the relaxation's first steps, and DFT finished it. No distortion of lower symmetry was looked for, except any that an order of spins or orbitals brings, so the crystal may be unstable against one.", "The values with spin–orbit coupling rest on a further run, with no atom moved and the spins started along c. All the others leave it out.", "The hull is built from a list of measured and predicted phases of these elements, in the same method. Most of those were relaxed by a learned potential and then loosely by DFT, which in a few left the potential's cell as it was.", "In our tests the cohesive energies of 22 transition metals missed by 0.4 eV per atom on average, and a compound carries its elements' errors in proportion.", "Our list of phases has no other structure of this formula, so none was compared.", "Its gap is called direct or indirect in the zone of the magnetic cell, which is twice as large as the crystal's primitive cell and folds its bands.", "The magnetic orders were compared without spin–orbit coupling, which is strong on Ir, and can change which is lowest.", "r²SCAN can choose the wrong magnetic order, or give one to a crystal that really has none."], "caution": "Some of these results are doubtful; see the notes after them.", "values": {"formation_energy_eV_per_atom": -1.367, "energy_above_hull_meV_per_atom": 49, "cohesive_energy_eV_per_atom": 4.63, "band_gap_eV": 0.51, "gap_is_direct": false, "least_direct_gap_eV": 0.54, "density_g_per_cm3": 7.72, "volume_Å3_per_atom": 11.3, "magnetic_order": "antiferromagnetic", "net_moment_μB_per_formula_unit": 0.0, "formation_energy_with_spin_orbit_eV_per_atom": -1.376, "band_gap_with_spin_orbit_eV": 0.43, "dimensions_of_bonding": 3, "is_polar": false, "nearest_neighbours_Å": {"Ir–O": 1.92, "Ga–O": 1.97, "In–O": 2.19}, "neighbours": {"In": "6 O at 2.19 Å [InO₆ octahedron]", "Ga": "6 O at 1.97 Å [GaO₆ octahedron, angles 81 to 94°]", "Ir": "6 O at 1.92 Å [IrO₆ octahedron, angles 83 to 93°]", "O": "1 Ir at 1.92 Å, 1 Ga at 1.97 Å and 1 In at 2.19 Å"}, "shortest_distances_of_other_pairs_Å": {"Ga–Ir": 2.94, "In–Ga": 3.71, "In–Ir": 3.71}, "lowest_mixture_of_other_formulas": [{"formula": "GaIrO4", "space_group": "P2_1/c", "share_of_atoms": 0.667, "formation_energy_eV_per_atom": -1.35, "structure_is_from": "OQMD"}, {"formula": "In2O3", "space_group": "Ia-3", "share_of_atoms": 0.278, "formation_energy_eV_per_atom": -1.851, "structure_is_from": "the Materials Project"}, {"formula": "O2", "space_group": "C2/m", "share_of_atoms": 0.056, "formation_energy_eV_per_atom": -0.028, "structure_is_from": "the Materials Project"}], "energy_above_that_mixture_meV_per_atom": 49}, "structure": {"cell": {"a": 5.084, "c": 9.082}, "sites": [["In", "2b", 0, 0, 0], ["Ga", "2c", "1/3", "2/3", 0.25], ["Ir", "2d", "2/3", "1/3", 0.25], ["O", "12i", 0.0061, 0.359, 0.6349]], "relaxed_in": "r²SCAN", "before_relaxation": {"source": "a calculated one from the Alexandria database", "space_group": "P-31c", "cell": {"a": 5.172, "c": 9.131}, "sites": [["In", "2b", 0, 0, 0], ["Ga", "2c", "1/3", "2/3", 0.25], ["Ir", "2d", "2/3", "1/3", 0.25], ["O", "12i", 0.0064, 0.3602, 0.6344]]}}, "notes_on_the_results": {"notes": ["Through its 6 O, In shares corners with 6 Ga and 6 Ir. Through its 6 O, Ga shares edges with 3 Ir, and corners with 6 In. Through its 6 O, Ir shares edges with 3 Ga, and corners with 6 In.", "The formation energy is relative to tetragonal In, α-Ga, fcc Ir and O₂ molecules.", "The magnetic order is undecided, since the states that were compared may fill their orbitals differently.", "Without a U, the gap in r²SCAN of a compound with moments on an open d shell can be several times too narrow."]}, "run_times": {"relaxation_and_ground_state": ["The learned potential PET-MAD, first guess at the structure, which DFT may not use (18 atoms): 20 s on 4 vCPUs (Intel Xeon).", "r²SCAN single point, 2 runs (18 atoms): 10 s (48 k-points, spin-polarised) and 10 s (196 k-points, light settings) on 4 vCPUs (AMD EPYC).", "r²SCAN single point, 10 runs (spin-polarised): from 7 s (18 atoms, 192 k-points, light settings) to 24 s (36 atoms, 96 k-points, light settings) on 16 vCPUs (AMD EPYC), summing to 2.7 min.", "r²SCAN relaxation, 2 runs (spin-polarised): 15 s (18 atoms, 320 k-points, 6 steps) and 21 s (36 atoms, 54 k-points, 5 steps) on 16 vCPUs (AMD EPYC).", "r²SCAN single point with band energies, 3 runs (36 atoms, spin-polarised): from 19 s (45 k-points, bands at 14 k-points) to 86 s (90 k-points, bands at 113 k-points) on 16 vCPUs (AMD EPYC), summing to 2.4 min.", "r²SCAN+SOC single point with band energies (36 atoms, 45 k-points, bands at 14 k-points): 58 s on 16 vCPUs (AMD EPYC).", "Together these used 1.8 vCPU-hours."]}}